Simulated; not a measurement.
{"formula": "Al8SbAs7", "space_group": "F-43m", "property": "a dopant's or impurity's charge states, levels and formation energy", "of": {"defect": "S on Sb's site"}, "series": ["Guests on Sb's site in Al8SbAs7 (F-43m)", "S on Sb's site in different crystals"], "results": {"r²SCAN": {"method": {"name": "r²SCAN supercell at one k-point, searched from several starting structures in PBEsol, corrected for its size, and set against HSE06's band edges, with the energies of the states that are stable or nearly so from a larger supercell of 128 atoms at four k-points", "program": "VASP 6.6.1 for the supercells and the alignment of the band edges, and our DFT code for the host's permittivities, gap in HSE06 and competing phases, with our own scripts for the search, the relaxations and the size correction", "known_error": "As it's run here, 16 levels of single donors were 0.12 eV from measured ones on average, or 39% of their mean depth. It gave no value for 4 more, which may be the harder ones. The tests of the method as it's run here weren't blind: the calculation, and our rules for which values count, were refined after results on those cases had been seen, though nothing was fitted to them. With earlier builds and no larger supercell, a blind test missed our pass mark on 20 donors, whose depths were 0.15 eV from measured ones on average (75% of the mean depth). Formation energies were checked only for 8 interstitial 3d metals in Si, and were 0.43 eV (16%) from measured ones on average, and mostly too low.", "formation_energies": "They are VASP's, all lowered by 0.01 eV, which is our DFT code's difference from it on single points at a charge of +1, each with its own elements. That is because VASP's PAW files here are lighter."}, "values": {"host_band_gap_in_HSE06_eV": 1.65, "stable_charges": [1, 0], "transition_levels": [{"charges": "+1/0", "rests_on": "a hydrogen-like model with r²SCAN's band mass", "above_valence_band_eV": 1.62, "below_conduction_band_eV": 0.03, "kind": "shallow donor"}], "formation_energy_with_fermi_level_at_valence_band_top_eV": {"+1": -1.02, "0": 0.59, "-1": 2.76}, "formation_energy_with_fermi_level_in_mid_gap_eV": -0.2, "growth_for_these_energies": {"favours_the_defect": "most", "chemical_potentials_from_elements_at_0_K_eV": {"S": -2.07, "Sb": -0.54}, "in_equilibrium_with": ["the phases into which the crystal would decompose, in its place", "elemental Al", "solid AlSb from the Materials Project", "solid Al₂S₃ from the Materials Project"]}}, "bader_charges": {"method": "Bader's partition of r²SCAN's density in our DFT code, on VASP's structures and spins, in units of e. They are usually much smaller than formal charges.", "by_the_cell's_charge": {"+1": {"guest": -1.68, "atom_that_it_replaces": -1.97, "nearest_neighbours": [{"element": "Al", "count": 4, "mean_charge": 2.12, "in_the_perfect_crystal": 2.07}]}}}, "second_code": {"method": "Our DFT code repeated the stable states in r²SCAN as single points on VASP's structures and spins, with its own PAW files and its own energies of the elements. It then searched each for a lower electronic state, with the spin free and the atoms held. The structures, the band edges, any change in a larger supercell and any hydrogen-like estimate are taken from the first calculation, so those aren't checked.", "formation_energy_from_the_elements_in_mid_gap": {"VASP_eV": -1.72, "dft_eV": -1.73, "difference_as_percent": -0.3}, "search_by_charge": {"+1": "It found no state more than 0.05 eV lower."}}}, "HSE06": {"method": {"name": "HSE06 supercell at one k-point, with the atoms relaxed from where r²SCAN left them after a search in PBEsol, and corrected for its size, with r²SCAN's changes of energy in a larger supercell of 128 atoms at four k-points", "program": "Our DFT code, after the semilocal runs in VASP 6.6.1, with our own scripts for the search, the relaxations and the size correction", "known_error": "As it's run here, 19 levels of single donors were 0.10 eV from measured ones on average, or 32% of their mean depth. It gave no value for 1 more, which may be the harder ones. The tests of the method as it's run here weren't blind: the calculation, and our rules for which values count, were refined after results on those cases had been seen, though nothing was fitted to them. With an earlier build of VASP, no larger supercell and the atoms held, a blind test missed our pass mark on 20 donors, whose depths were 0.13 eV from measured ones on average (59% of the mean depth)."}, "values": {"host_band_gap_eV": 1.66, "stable_charges": [1, 0], "transition_levels": [{"charges": "+1/0", "rests_on": "a hydrogen-like model with r²SCAN's band mass", "above_valence_band_eV": 1.63, "below_conduction_band_eV": 0.03, "kind": "shallow donor"}]}}, "DD-RSH-CAM": {"method": {"name": "DD-RSH-CAM supercell at one k-point, with the atoms relaxed from where r²SCAN left them after a search in PBEsol, and corrected for its size, with r²SCAN's changes of energy in a larger supercell of 128 atoms at four k-points", "program": "Our DFT code, after the semilocal runs in VASP 6.6.1, with our own scripts for the search, the relaxations and the size correction", "known_error": "As it's run here, 20 levels of single donors were 0.15 eV from measured ones on average, or 50% of their mean depth, and mostly too deep. The tests of the method as it's run here weren't blind: the calculation, and our rules for which values count, were refined after results on those cases had been seen, though nothing was fitted to them. With an earlier build of VASP, no larger supercell and the atoms held, a blind test missed our pass mark on 17 donors, whose depths were 0.19 eV from measured ones on average (79% of the mean depth)."}, "values": {"host_band_gap_eV": 1.78, "stable_charges": [1, 0], "transition_levels": [{"charges": "+1/0", "rests_on": "a hydrogen-like model with r²SCAN's band mass", "above_valence_band_eV": 1.75, "below_conduction_band_eV": 0.03, "kind": "shallow donor"}]}}}, "agreement": "The functionals r²SCAN, HSE06 and DD-RSH-CAM agree that this defect can turn positive (a donor level), and that it is stable at a charge of +1 and 0. A level counts here however deep it is, and needn't dope the crystal. The one level that can be compared is (+1/0): r²SCAN, HSE06 and DD-RSH-CAM make it shallow by the same hydrogen-like model, and differ by under 1% of the gap. These results aren't independent: the hybrids start from r²SCAN's structures and spins, or from each other's, and try no other charge, and r²SCAN takes HSE06's band edges.", "formation_energy_from_the_elements_in_mid_gap": {"about": "The guest comes from its element at 0 K, and any atom that it replaces returns to its own, so no compound limits their chemical potentials. The Fermi level is in the middle of HSE06's gap, and each method has its own lowest charge there. The elements have r²SCAN's structures and magnetic orders in each method, but for weak moments and moves worth under 0.05 eV, and any change that r²SCAN found in a larger supercell is added in each. Unless it's noted otherwise, the r²SCAN and rev-vdW-DF2 values are VASP's, shifted by our DFT code's difference from it on single points in r²SCAN. The HSE06 value comes from the same code and supercells as its levels, with no dispersion forces. The rev-vdW-DF2 value comes from single points in VASP on r²SCAN's structures and spins, at each charge within 0.5 eV of the lowest in r²SCAN. HSE06's and rev-vdW-DF2's formation energies haven't been checked against measurements.", "r²SCAN": {"program": "VASP, shifted towards our DFT code", "charge": 1, "energy_eV": -1.73}, "HSE06": {"program": "our DFT code", "charge": 1, "energy_eV": -1.6, "by_charge_with_fermi_level_at_valence_band_top_eV": {"+1": -2.43}}, "rev-vdW-DF2": {"program": "VASP, shifted towards our DFT code", "charge": 1, "energy_eV": -1.88}, "agreement": {"on_the_sign": "they agree", "spread_eV": 0.28, "spread_as_percent_of_the_mean_size": 16}}, "explaining_quantities": {"about": "These are for the first supercell, and the charges that came out stable, except those whose energy is only an estimate. Each functional relaxes from the last one's structure, and stops once it's predicted to gain under 8 meV more (16 in r²SCAN, after its first step), so distances may be a few hundredths of an Å off its own minimum, or still the last one's. One k-point can split bonds that should be equal, by as much as 6% for a soft centre in a narrow gap, and so a splitting of that size doesn't show a real distortion. A guest's move off its site may be false too. Orbitals are Kohn–Sham ones at the supercell's one k-point, which misses the band edges, and count from that functional's own valence-band top with no correction for the cell's charge, so they aren't transition levels. The nearest atoms needn't all be bonded.", "host_band_edges_on_r²SCAN's_structure_with_the_mean_potentials_aligned": {"r²SCAN": {"valence_band_top_eV": 0.0, "conduction_band_bottom_eV": 1.37}, "HSE06": {"valence_band_top_eV": -0.25, "conduction_band_bottom_eV": 1.4}}, "host_static_permittivity_in_r²SCAN_principal_values": [10.5, 10.5, 10.5], "r²SCAN": {"moments_and_shares": "within VASP's atomic spheres", "nearest_atoms_of_the_replaced_atom_Å": {"Al": [2.59, 2.59, 2.59, 2.59]}, "by_charge": {"+1": {"no_atom_moved_in_this_functional": true, "nearest_atoms_Å": {"Al": [2.45, 2.45, 2.45, 2.46]}, "guest_off_its_site_Å": 0.01, "largest_move_of_a_host_atom_Å": 0.14, "the_cell's_moment_μB": 0, "highest_filled_orbital": {"eV": -0.22, "percent_on_the_guest": 0}, "lowest_empty_orbital": {"eV": 1.84, "percent_on_the_guest": 3}}}}, "HSE06": {"moments_and_shares": "Hirshfeld's and Voronoi's, in our DFT code", "nearest_atoms_of_the_replaced_atom_Å": {"Al": [2.58, 2.58, 2.58, 2.58]}, "by_charge": {"+1": {"nearest_atoms_Å": {"Al": [2.46, 2.46, 2.46, 2.46]}, "guest_off_its_site_Å": 0.0, "largest_move_of_a_host_atom_Å": 0.12, "the_cell's_moment_μB": 0, "highest_filled_orbital": {"eV": -0.24, "percent_on_the_guest": 0}, "lowest_empty_orbital": {"eV": 2.14, "percent_on_the_guest": 1}}}}, "DD-RSH-CAM": {"moments_and_shares": "Hirshfeld's and Voronoi's, in our DFT code", "nearest_atoms_of_the_replaced_atom_Å": {"Al": [2.58, 2.58, 2.58, 2.58]}, "by_charge": {"+1": {"nearest_atoms_Å": {"Al": [2.45, 2.45, 2.45, 2.45]}, "guest_off_its_site_Å": 0.01, "largest_move_of_a_host_atom_Å": 0.13, "the_cell's_moment_μB": 0, "highest_filled_orbital": {"eV": -0.25, "percent_on_the_guest": 0}, "lowest_empty_orbital": {"eV": 2.25, "percent_on_the_guest": 1}}}}}, "structure": {"host": {"relaxed_in": "r²SCAN", "relaxed_by": "our DFT code", "cell": {"a": 11.485}, "sites": [["Al", "16e", 0.13, 0.13, 0.13], ["Al", "16e", 0.6246, 0.6246, 0.6246], ["Sb", "4a", 0, 0, 0], ["As", "4b", 0.5, 0.5, 0.5], ["As", "24g", 0.5005, 0.25, 0.25]], "starting_structure": "an ordered model of a disordered alloy, made by putting other elements into a structure from the Materials Project or the Crystallography Open Database and relaxing it with the learned potential PET-OMat"}, "defect_in_r²SCAN": {"supercell_vectors_Å": [[0.0, 11.485, 0.0], [-11.485, 0.0, 0.0], [0.0, 0.0, 11.485]], "the_16_nearest_atoms_from_the_guest_by_charge_Å": {"+1": [["Al", -1.42, -1.41, 1.41], ["Al", -1.4, 1.42, -1.42], ["Al", 1.42, -1.41, -1.42], ["Al", 1.42, 1.42, 1.41], ["As", 0.02, -2.83, 2.82], ["As", 2.83, -2.82, 0.01], ["As", 2.83, -0.01, 2.82], ["As", -2.82, 2.83, 0.01], ["As", -2.82, -0.01, -2.83], ["As", -2.83, 0.02, 2.83], ["As", -2.83, -2.83, -0.02], ["As", -0.01, 2.83, 2.82], ["As", -0.01, -2.82, -2.83], ["As", 0.02, 2.84, -2.84], ["As", 2.84, 0.02, -2.84], ["As", 2.84, 2.84, -0.03]]}}}, "notes": {"on all the methods": ["Charges from +1 to −1 were calculated, in a supercell of 64 atoms whose images lie 11.5 Å apart. There, at one mean-value k-point, away from Γ, VASP relaxed 16 defect structures with PBEsol, and then, with r²SCAN, the best at each charge that the defect held. A relaxation stops, often at its first step in the second functional, once it is predicted to gain under 4 meV more in the first or 8 meV in the second (16 after its first step), and that gain is counted. One that runs out of steps may have up to 50 meV left. The size correction (after Kumagai and Oba) uses a static permittivity of 10.5. Of the structures in PBEsol, 4 began from random distortions, at a charge of +1. Where PBEsol left other forms near the best there, the lowest few were relaxed in r²SCAN too. Last, one in PBEsol began from the best structure of a nearby charge. That stage found no clearly lower state that is counted.", "Only the nearest neighbours are listed, so longer bonds may be left out.", "Every value leaves out spin–orbit coupling, which in r²SCAN narrows the host's gap by 0.13 eV (9%).", "The host was relaxed with its symmetry kept. On a coarser k-mesh that both codes took, VASP's gap with the supercell's PAW files differs from our DFT code's in HSE06 by +0.020 eV (+1.2%), and in DD-RSH-CAM by +0.085 eV (+4.8%). The conduction-band bottom is set by our DFT code's gap, so depths below it from VASP's cells would change by as much against VASP's own.", "DD-RSH-CAM's share of exact exchange comes from the electronic permittivity in r²SCAN, and wasn't made self-consistent. Fitted to the screening in the random-phase approximation on r²SCAN's bands, its inverse range is 1.18 Å⁻¹.", "The search can still miss a lower structure. In 91 settled defects of a random sample, twelve further random starting structures at each charge that they held lowered the least energy at some Fermi level by over 0.1 eV in 11, in r²SCAN's first supercell. The median of those falls was 0.4 eV (17% of the gap), and the largest 1.9 eV. Counting unstable charges too, 27 of 424 states fell by over 0.1 eV. This record's values include no such further random structures.", "To scale any error here, 0.1 eV is 6% of this crystal's gap in HSE06. The tests and other runs of ours that the methods' notes cite mostly used earlier builds of the programs."], "on r²SCAN": ["Aligned by the mean electrostatic potential, HSE06's valence-band top lies 0.25 eV below r²SCAN's, and its conduction-band bottom 0.03 eV above r²SCAN's, whose gap is 1.37 eV with the supercell's settings. Unless it is said below, a deep level stays put while those edges move, so its depth changes by that edge's shift.", "With r²SCAN, VASP also relaxed the states that are stable or nearly so in a larger supercell, of 128 atoms whose images lie 16.2 Å apart, and corrected them likewise. That changed their energies by +0.05 eV at +1. In that cell they and the perfect crystal were last relaxed with four k-points in place of one, which by itself changed their energies by up to 0.01 eV. The results include those changes, while the structures are the first cell's. Any other charge takes the change of the nearest one that was repeated. Counting from the valence-band top, the first cell alone gave (+1/0) shallow, about 0.034 eV from the conduction-band bottom by a hydrogen-like model.", "The level (+1/0) is shallow: no deeper state of its electron was found by a search that began in PBEsol, and a hydrogen-like model with a calculated band mass of 0.28 free-electron masses binds it by roughly 0.034 eV. No negative state was found to be stable in the gap (though the crossing (+1/−1) lies only 0.24 eV inside the conduction band).", "At a charge of +1, it has 4 Al at 2.45 Å, where Sb had 4 Al at 2.59 Å.", "At a charge of −1 it or the atoms near it can rearrange, but the best such structure that was found misses being stable by 0.51 eV where it comes nearest: it has 3 Al at 2.35 Å, where Sb had 4 Al at 2.59 Å (of which 1 Al is now 3.78 Å away), and one Al atom has moved 1.0 Å away from the defect's site.", "These energies put the crystal 20 meV per atom above its competing phases of other formulas, which is within the functional's error, so it is taken as level with them, which narrows the chemical potentials' range or fixes them.", "With the Fermi level less than 1.02 eV above the valence-band top its energy is below zero, so it would form until it had pushed the Fermi level back.", "The chemical potentials rest on energies at 0 K in r²SCAN, by our DFT code, of the elements, the host and any competing phases, each relaxed within its symmetry and searched for lower magnetic states in small cells. Those phases were picked from lists of known and predicted crystals by earlier calculations and learned potentials' estimates, so one may have been missed. Unmeasured cells that seem to be only the host with a little of the guest weren't counted."], "on HSE06": ["Our DFT code then relaxed the perfect cell and three of the defect's structures in HSE06, on the same lattice. The perfect cell's atoms moved by up to 0.01 Å, which gained 0.00 eV, and the defect's structures were given the same moves beforehand. The valence-band top and the gap of 1.66 eV are HSE06's by our DFT code for the crystal's own cell, whose atoms were relaxed likewise, but on a k-mesh and with its symmetry kept. That widened the gap by 0.01 eV.", "At each structure's end our DFT code searched for a lower electronic state, with the net spin free. The atoms were held in that search, so it can miss a state that is lower only once they have moved. For the states that count it found none more than 0.03 eV lower.", "With r²SCAN, VASP also relaxed the states that are stable or nearly so in a larger supercell, of 128 atoms whose images lie 16.2 Å apart, and corrected them likewise. That changed their energies by +0.05 eV at +1. In that cell they and the perfect crystal were last relaxed with four k-points in place of one, which by itself changed their energies by up to 0.01 eV. HSE06 wasn't run in that cell, and its energies at those charges are given the same changes. Any other charge takes the change of the nearest one that was repeated.", "As the Fermi level rises through the gap, the defect's charge goes from +1 to 0. (+1/0) is shallow: no deeper state of its electron was found, and a hydrogen-like model with a calculated band mass of 0.28 free-electron masses binds it by roughly 0.034 eV. No negative state was found to be stable in the gap (though the crossing (+1/−1) lies only 0.23 eV inside the conduction band).", "Counting from the valence-band top, the study from r²SCAN's energies, in HSE06's gap of 1.65 eV on r²SCAN's structure, has (+1/0) shallow, about 0.034 eV from the conduction-band bottom by a hydrogen-like model.", "At a charge of +1, it has 4 Al at 2.46 Å, where Sb had 4 Al at 2.58 Å.", "At a charge of −1 it can rearrange, but the best such structure that was found misses being stable by 0.49 eV where it comes nearest: it has 3 Al at 2.35 Å, where Sb had 4 Al at 2.58 Å (of which 1 Al is now 3.76 Å away), and one Al atom has moved 1.0 Å away from the defect's site.", "In HSE06 some of the charge is in a band at a charge of 0, so that state is left out.", "The defect's own relaxation in HSE06 gained 0.01 eV at +1 and 0.01 eV at −1.", "These further numbers aren't settled. A state at a charge of 0 isn't counted, since some of the charge is in a band. If it is counted, then by HSE06's own states, at +1, 0 and −1, (+1/0) lies 0.22 eV inside the conduction band. The energy of so spread an electron depends on the cell. At its one k-point, the perfect crystal's lowest empty level lies 0.49 eV above the conduction-band bottom, and the electron gains up to 0.09 eV by exchange with itself.", "A shallow level's depth isn't the hybrid's own, since the model takes the mass and permittivity that the study in r²SCAN used."], "on DD-RSH-CAM": ["Our DFT code then relaxed the perfect cell and three of the defect's structures in DD-RSH-CAM, on the same lattice. The perfect cell's atoms moved by up to 0.01 Å, which gained 0.00 eV, and the defect's structures were given the same moves beforehand. The valence-band top and the gap of 1.78 eV are DD-RSH-CAM's by our DFT code for the crystal's own cell, whose atoms were relaxed likewise, but on a k-mesh and with its symmetry kept. That hardly changed the gap. DD-RSH-CAM's share of exact exchange falls from 100% at short range to 12% at long range, which is the inverse of the crystal's electronic permittivity, and is half way between at 0.4 Å.", "At each structure's end our DFT code searched for a lower electronic state, with the net spin free. The atoms were held in that search, so it can miss a state that is lower only once they have moved. For the states that count it found none more than 0.03 eV lower.", "With r²SCAN, VASP also relaxed the states that are stable or nearly so in a larger supercell, of 128 atoms whose images lie 16.2 Å apart, and corrected them likewise. That changed their energies by +0.05 eV at +1. In that cell they and the perfect crystal were last relaxed with four k-points in place of one, which by itself changed their energies by up to 0.01 eV. DD-RSH-CAM wasn't run in that cell, and its energies at those charges are given the same changes. Any other charge takes the change of the nearest one that was repeated.", "As the Fermi level rises through the gap, the defect's charge goes from +1 to 0. (+1/0) is shallow: no deeper state of its electron was found, and a hydrogen-like model with a calculated band mass of 0.28 free-electron masses binds it by roughly 0.034 eV. No negative state was found to be stable in the gap (though the crossing (+1/−1) lies only 0.17 eV inside the conduction band).", "Counting from the valence-band top, the study from r²SCAN's energies, in HSE06's gap of 1.7 eV, has (+1/0) shallow, about 0.034 eV from the conduction-band bottom by a hydrogen-like model.", "At a charge of +1, it has 4 Al at 2.45 Å, where Sb had 4 Al at 2.58 Å.", "At a charge of −1 it can rearrange, but the best such structure that was found misses being stable by 0.36 eV where it comes nearest: it has 3 Al at 2.35 Å, where Sb had 4 Al at 2.58 Å (of which 1 Al is now 3.73 Å away), and one Al atom has moved 1.0 Å away from the defect's site.", "In DD-RSH-CAM some of the charge is in a band at a charge of 0, so that state is left out.", "The defect's own relaxation in DD-RSH-CAM gained 0.00 eV at +1 and 0.01 eV at −1.", "These further numbers aren't settled. A state at a charge of 0 isn't counted, since some of the charge is in a band. If it is counted, then by DD-RSH-CAM's own states, at +1, 0 and −1, (+1/0) lies 0.12 eV inside the conduction band. The energy of so spread an electron depends on the cell. At its one k-point, the perfect crystal's lowest empty level lies 0.48 eV above the conduction-band bottom, and the electron gains up to 0.19 eV by exchange with itself.", "A shallow level's depth isn't the hybrid's own, since the model takes the mass and permittivity that the study in r²SCAN used."]}, "run_times": ["HSE06 single point, with a search for lower states, in our DFT code (64 atoms): 121 s on 8 vCPUs (AMD EPYC).", "HSE06 relaxation, with a search for lower states, in our DFT code, 4 runs (64 atoms): 130 to 372 s each on 8 vCPUs (AMD EPYC, Intel Xeon).", "HSE06 band edges of the host in our DFT code (16 atoms): 17 s on 16 vCPUs (AMD EPYC).", "HSE06 relaxation of the host's own cell in our DFT code (16 atoms): 30 s on 8 vCPUs (AMD EPYC).", "HSE06 band edges of the host in our DFT code (16 atoms): 30 s on 8 vCPUs (AMD EPYC).", "DD-RSH-CAM single point, with a search for lower states, in our DFT code (64 atoms): 166 s on 8 vCPUs (AMD EPYC).", "DD-RSH-CAM relaxation, with a search for lower states, in our DFT code, 4 runs (64 atoms): 114 to 461 s each on 8 vCPUs (AMD EPYC, Intel Xeon).", "DD-RSH-CAM band edges of the host in our DFT code (16 atoms): 21 s on 16 vCPUs (AMD EPYC).", "DD-RSH-CAM relaxation of the host's own cell in our DFT code (16 atoms): 45 s on 8 vCPUs (AMD EPYC).", "HSE06 single point of a reference in our DFT code, 2 runs (2 to 32 atoms): 18 to 44 s each on 8 vCPUs (AMD EPYC).", "r²SCAN single point, with a search for lower states, in our DFT code, 2 runs (64 atoms): 60 to 63 s each on 8 vCPUs (Intel Xeon).", "r²SCAN single point of a reference in our DFT code, 2 runs (2 to 32 atoms): 5 to 6 s each on 8 vCPUs (AMD EPYC)."]}